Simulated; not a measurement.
{"formula": "BaSr2F8", "space_group": "Immm", "property": "phonon spectrum", "method": {"name": "harmonic phonons by finite displacements in r²SCAN", "program": "Our DFT code for the forces and phonopy 4.13 for the interpolation, with our own scripts for the force constants and sums", "known_error": "In our tests of r²SCAN, 11 of 136 crystals with a measured structure had an imaginary mode, and in 7 crystals whose lowest mode was at 20i to 73i cm⁻¹, VASP's lay within 9 cm⁻¹ of it."}, "notes": ["The force constants are from frozen waves at 6 distinct wavevectors, on a superlattice that is at least 8 Å across.", "Its magnetic state has less symmetry than its space group, as has any distortion that comes with it, which can split modes, and where it makes two kinds of one named point, the softer is listed.", "The electrons are smeared by 0.15 eV, which weakens any anomaly that comes from the Fermi surface.", "The zone's boundary is listed only where a wave doubles the cell.", "The k-points can move a metal's low modes far: in our tests a denser mesh raised one by half in one metal, and made a large imaginary one real in another.", "The spectrum is that of this magnetic state, and weak moments that the real metal lacks could hide an instability.", "A negative frequency is an imaginary one.", "Wavevectors q are in the reciprocal axes of the conventional cell.", "The remaining notes are on the crystal's structure and ground state.", "r²SCAN can give a metal moments that are too large, or that the real one lacks, and can choose the wrong order."], "caution": "Some of these results are doubtful; see the notes after them.", "values": {"has_imaginary_modes": true, "most_imaginary_frequency_cm-1": -63, "most_imaginary_at": "q = (0, 1/2, 1/2)", "highest_frequency_cm-1": 402, "optical_frequencies_at_gamma_cm-1": [72, 73, 88, 93, 102, 115, 126, 138, 138, 140, 144, 152, 161, 173, 182, 190, 193, 208, 210, 220, 226, 236, 244, 261, 270, 270, 281, 300, 305, 402], "frequencies_at_zone_boundary_cm-1": {"q = (0, 1/2, 1/2)": [-63, 29, 52, 67, 71, 84, 101, 109, 115, 115, 122, 124, 133, 141, 148, 157, 171, 177, 178, 190, 206, 212, 231, 232, 248, 249, 251, 267, 273, 277, 302, 302, 394], "q = (1/2, 1/2, 0)": [-47, 64, 79, 85, 89, 94, 98, 100, 111, 117, 126, 140, 141, 143, 148, 161, 165, 170, 172, 190, 215, 216, 223, 228, 229, 249, 258, 266, 266, 270, 299, 317, 396], "q = (1/2, 0, 1/2)": [-10, 57, 61, 68, 70, 93, 97, 108, 111, 122, 132, 138, 142, 144, 144, 167, 167, 179, 180, 182, 207, 215, 220, 221, 229, 246, 265, 267, 271, 285, 296, 309, 394], "q = (0, 0, 1)": [28, 59, 62, 68, 80, 83, 94, 103, 107, 122, 126, 130, 140, 143, 145, 169, 181, 190, 191, 200, 206, 212, 216, 224, 236, 254, 258, 260, 272, 279, 287, 314, 402]}, "dispersion_cm-1": {"(ζ, 0, 0)": {"ζ = 0": [0, 0, 0, 72, 73, 88, 93, 102, 115, 126, 138, 138, 140, 144, 152, 161, 173, 182, 190, 193, 208, 210, 220, 226, 236, 244, 261, 270, 270, 281, 300, 305, 402], "ζ = 5/12*": [-11, 50, 66, 70, 85, 97, 98, 103, 112, 118, 122, 137, 138, 142, 156, 168, 170, 170, 177, 188, 210, 214, 220, 223, 227, 244, 265, 266, 269, 283, 304, 306, 395], "ζ = 1/2*": [14, 45, 61, 61, 86, 94, 98, 111, 114, 120, 120, 137, 138, 142, 156, 165, 171, 176, 181, 181, 207, 215, 219, 222, 231, 241, 265, 268, 274, 282, 297, 308, 394], "ζ = 1": [28, 59, 62, 68, 80, 83, 94, 103, 107, 122, 126, 130, 140, 143, 145, 169, 181, 190, 191, 200, 206, 212, 216, 224, 236, 254, 258, 260, 272, 279, 287, 314, 402]}, "(0, ζ, 0)": {"ζ = 0": [0, 0, 0, 72, 73, 88, 93, 102, 115, 126, 138, 138, 140, 144, 152, 161, 173, 182, 190, 193, 208, 210, 220, 226, 236, 244, 261, 270, 270, 281, 300, 305, 402], "ζ = 1/2*": [-66, 42, 52, 64, 72, 84, 97, 109, 109, 118, 123, 127, 132, 142, 149, 154, 172, 175, 181, 192, 200, 215, 230, 232, 248, 249, 252, 267, 275, 275, 301, 302, 394], "ζ = 1": [28, 59, 62, 68, 80, 83, 94, 103, 107, 122, 126, 130, 140, 143, 145, 169, 181, 190, 191, 200, 206, 212, 216, 224, 236, 254, 258, 260, 272, 279, 287, 314, 402]}, "(0, 0, ζ)": {"ζ = 0": [0, 0, 0, 72, 73, 88, 93, 102, 115, 126, 138, 138, 140, 144, 152, 161, 173, 182, 190, 193, 208, 210, 220, 226, 236, 244, 261, 270, 270, 281, 300, 305, 402], "ζ = 1/2*": [19, 35, 60, 65, 80, 83, 88, 104, 117, 122, 129, 130, 142, 144, 149, 166, 181, 182, 191, 195, 211, 212, 215, 225, 241, 242, 260, 268, 271, 280, 294, 310, 402], "ζ = 1": [28, 59, 62, 68, 80, 83, 94, 103, 107, 122, 126, 130, 140, 143, 145, 169, 181, 190, 191, 200, 206, 212, 216, 224, 236, 254, 258, 260, 272, 279, 287, 314, 402]}}, "density_of_states": {"bin_width_cm-1": 25, "percent_of_modes": [1, 3, 7, 9, 10, 13, 10, 7, 9, 9, 8, 7, 3, 0, 0, 3, 0], "percent_imaginary": 1.9}, "mean_frequency_cm-1": null, "zero_point_energy_meV_per_atom": null, "vibrational_entropy_J_per_K_mol_atoms": null, "isochoric_heat_capacity_J_per_K_mol_atoms": null}, "structure": {"cell": {"a": 4.137, "b": 6.097, "c": 12.874}, "sites": [["Ba", "2a", 0, 0, 0], ["Sr", "4i", 0, 0, 0.3098], ["F", "4h", 0, 0.1608, 0.5], ["F", "4j", 0.5, 0, 0.141], ["F", "8l", 0, 0.271, 0.165]], "relaxed_in": "r²SCAN", "starting_structure": "a calculated one from the Alexandria database"}, "ground_state": {"method": "r²SCAN", "program": "our DFT code", "energy_above_hull_meV_per_atom": 65, "magnetic_order": "ferromagnetic"}, "notes_on_the_results": {"notes": ["The imaginary modes weren't calculated again with more k-points, although too few can make one where the bands are steep.", "There are imaginary modes at 4 of the 6 wavevectors that were calculated. The lowest calculated mode is 63i cm⁻¹ at q = (0, 1/2, 1/2). It has 42% of its kinetic energy on F, 37% on Ba and 21% on Sr. F moves furthest. So in r²SCAN the crystal would distort at 0 K, but that functional can invent such a mode in a magnetic metal. In our test it gave a stable ferromagnet (hcp Co) a mode of about 250i cm⁻¹ in two codes, where PBEsol has a real one at 266 cm⁻¹.", "The sums over the modes don't count as values, since they need every mode to be real. With every imaginary mode, which is 1.9% of all, taken as a real one of the same size, the sums over the zone give a mean frequency of 176 cm⁻¹, a zero-point energy of 32.7 meV per atom, and at 298 K an entropy of 33.6 and a heat capacity of 23.2 J/(K·mol of atoms). The lowest gap in the spectrum runs from 318 to 394 cm⁻¹.", "It's calculated as a metal, without LO–TO splitting, so if the real crystal has a gap, the top of each band of modes may be too low.", "The forces are those of its calculated ferromagnetic order at 0 K.", "The dispersion's lines are in the reciprocal axes of the conventional cell, and run from Γ up to the wave that doubles the primitive cell. A point with * is interpolated, which is least sure for the lowest branches, and can make a real mode imaginary. On a superlattice under 10 Å across, a low mode with * can be off by half or more, as one was in our test of HfVGe. A mode with * that lies below the lowest calculated one may be the interpolation's own error. The moments make some equivalent directions unlike. Each line is only one of those, and its indices don't say which.", "The remaining notes are on the crystal's structure and ground state.", "A distortion to a lower symmetry strains the crystal by up to 2.2% and shifts atoms by up to 0.06 Å, which is averaged out in the structure that is given.", "The ground state's Fermi level lies about 0.1 eV below a gap of about 0.8 eV, with 1 hole between them for every 11 atoms. The crystal's carriers and moments are those of holes in its anions' p bands. A functional without exact exchange spreads such holes too far, and so can a hybrid on the same symmetric structure. A real crystal would probably trap them, on single anions or in bonds between two, and not be a magnetic metal."]}, "run_times": {"this_property": ["Our DFT code, r²SCAN single point, 90 runs (spin-polarised): from 16 s (11 atoms, 384 k-points) to 97 s (22 atoms, 192 k-points) on 16 vCPUs, summing to 86 min.", "phonopy, phonon spectrum and thermal properties from given force constants (11 atoms): 2 s on 4 vCPUs (AMD EPYC).", "phonopy, phonon density of states from given force constants (11 atoms): 2 s on 4 vCPUs (AMD EPYC).", "phonopy, phonon dispersion from given force constants (11 atoms): 1 s on 4 vCPUs (AMD EPYC).", "Together these used 23 vCPU-hours."]}}